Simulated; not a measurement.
{"formula": "RbYbCl3", "space_group": "P6_3/mmc", "property": "refractive index and optical absorption", "method": {"name": "r²SCAN with spin–orbit coupling, by independent particles, with the shift that would give HSE06's gap without the coupling, and without excitons, local fields or phonons", "program": "dft"}, "notes": ["Optical spectrum by independent particles, in the DFT code with r²SCAN and spin–orbit coupling, on the structure that r²SCAN+rVV10 relaxed, without excitons, local fields or phonons. Each transition is smeared by 0.1 eV, which limits how well an onset is placed.", "The remaining notes are on the crystal's structure and ground state.", "r²SCAN binds trivalent Yb too weakly, by about 0.6 eV for each Yb atom beyond its usual error, and divalent YbCl₂ by 0.4, in our tests against measurement.", "r²SCAN puts ytterbium's filled 4f states too high, so the real gap may be much wider than r²SCAN's.", "With spin–orbit coupling a gap in r²SCAN+rVV10 is usually too narrow, so it needn't be nearer the real one than the gap without."], "caution": "Some of these results are doubtful; see the notes after them.", "structure": {"cell": {"a": 7.194, "c": 6.695}, "sites": [["Rb", "2c", "1/3", "2/3", 0.25], ["Yb", "2a", 0, 0, 0], ["Cl", "6h", 0.8301, 0.6602, 0.25]], "relaxed_in": "r²SCAN+rVV10", "starting_structure": "a calculated one from the Alexandria database"}, "values": {"refractive_index_at_589_nm": null, "onset_of_direct_absorption_at_1_per_μm_eV": null}, "ground_state": {"method": "r²SCAN+rVV10", "program": "dft", "energy_above_hull_meV_per_atom": 72, "magnetic_order": "none"}, "notes_on_the_results": {"notes": ["Since the unshifted direct gap with the coupling is so narrow, none of the figures in these notes is given as a value.", "Every transition is moved up by 2.08 eV, which without the coupling would make the least direct gap 2.61 eV, as in HSE06. The coupling narrows r²SCAN's least direct gap by 0.50 eV, to 0.03 eV, which the shift makes 2.11 eV. The band gap is taken as 2.11 eV too, since the change in r²SCAN's would leave the one in HSE06 at 2.14 eV, above that direct gap.", "Averaged over polarisations, absorption reaches 1 per μm (10⁴ cm⁻¹) at 2.11 eV, which is at the band gap of 2.11 eV, and 10 per μm at 2.11 eV. At 589 nm (2.10 eV) there is none.", "The polarisations' onsets lie close together: their spread, from where one reaches 1 per μm to where all do, is 0.03 eV.", "Up to 9 eV, the mean ε₂, smoothed by 0.1 eV, has peaks of 3.2 at 2.2 eV, 1.2 at 4.1 eV and 0.70 at 5.4 eV.", "With the ions held, the mean permittivity is 3.38 in the static limit, for a long-wave index of 1.84 and a birefringence of 0.456. At 589 nm the mean refractive index is 2.55 (1.79 across c and 3.69 along c), with a birefringence of 1.903. The mean index doesn't rise from 656 nm to 486, where it is 2.22 and 1.73, so it has no Abbe number.", "Sunlight (AM1.5G) offers 12.3 mA/cm² above the band gap of 2.11 eV, of which a film 500 nm thick on a mirror, with no reflection at its front, absorbs 12.1. With only the radiative loss of a perfect absorber with that gap, the film's efficiency would be 20.1%.", "Without the coupling, by the same functional and shift, absorption would reach 1 per μm at 2.61 eV, which is 0.01 eV above its band gap of 2.60 eV; the spread between polarisations would be 0.36 eV; the index at 589 nm would be 1.78; the film's efficiency would be 10.1%.", "The shift exceeds the unshifted direct gap with the coupling, so the strength of the absorption near the edge is uncertain. With the coupling the unshifted direct gap is under 0.15 eV. In this sum one k-point at so narrow a gap stands for its whole cell of the mesh, or is missed, so the absorption near the edge and the permittivity can be out several times over. r²SCAN misplaces the f levels of Yb, so the transitions from or to them are unreliable.", "The remaining notes are on the crystal's structure and ground state.", "The crystal lies 72 meV per atom above another structure of this formula, one built by analogy with a form of RbSrCl₃, in space group Pnma.", "Spin–orbit coupling takes the ground state's density of states at the Fermi level from 0.00 to 1.39 per eV per atom."], "on_the_method": {"known_error": "Our tests don't cover a spectrum that fails its checks."}}, "run_times": {"this_property": ["r²SCAN single point, 2 runs (10 atoms): 6 s (4×4×4 k-mesh) and 14 s (162 k-points) on 4 vCPUs (Intel Xeon).", "r²SCAN single point with band energies, 2 runs (10 atoms, 5×5×5 k-mesh): 8 s (bands at 18 k-points) and 15 s (bands at 59 k-points) on 4 vCPUs (Intel Xeon).", "HSE06 single point with band energies (10 atoms, 4×4×4 k-mesh, bands at 2 k-points): 90 s on 16 vCPUs (Intel Xeon).", "r²SCAN+SOC single point with band energies (10 atoms, 4×4×4 k-mesh, with a search for the band edges over many further k-points): 12 s on 16 vCPUs (Intel Xeon).", "r²SCAN+SOC single point with independent-particle optics (10 atoms, 5×5×5 k-mesh, 20×20×20 k-mesh for the optics, 126 empty bands): 35 min on 32 vCPUs (Intel Xeon).", "r²SCAN single point with independent-particle optics (10 atoms, 5×5×5 k-mesh, 20×20×20 k-mesh for the optics, 117 bands): 2.0 min on 16 vCPUs (Intel Xeon).", "r²SCAN single point with independent-particle optics (10 atoms, 150 k-points, 117 bands, k·p interpolation between the k-points): 56 s on 4 vCPUs (Intel Xeon).", "Together these used 20 vCPU-hours."]}}